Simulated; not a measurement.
{"formula": "Be(H2PO2)2", "space_group": "P4_12_12", "property": "Seebeck coefficient against doping and temperature", "of": {"carriers": "holes"}, "method": {"name": "Boltzmann equation at a constant relaxation time, on HSE06's bands with spin–orbit coupling, as our own script fitted them to its levels and r²SCAN's", "program": "The DFT code and BoltzTraP2 26.3.1", "known_error": "In our only tests with gaps over 1 eV in r²SCAN, on three oxides and TiCoSb, whose gaps reach 2.2 eV, it fell short of all 14 measured coefficients, typically by a third. Our checks add no k-points between the lines that a note describes, so a value can occasionally be off by several times what they show, above all where many bands cross near an edge, as in a supercell."}, "notes": ["Each mass is that of one parabolic band with as many holes and the same conductivity or Seebeck coefficient.", "The values without an axis are for grains of all orientations side by side.", "While one sign of carrier conducts, the coefficient depends on how the relaxation time changes with energy, and not on its length. The second set of values has scattering in proportion to the density of states, which in doped crystals missed measurements by more, nearly always falling short, and sometimes had the wrong sign.", "The highest power factor is sought among the dopings of 10¹⁷ to 10²¹ per cm³ that give the coefficient the carriers' own sign, and leave the Fermi level within 0.5 eV of the gap.", "Doping only moves the Fermi level in the static crystal's bands, which is crude at 10²¹ per cm³. Phonon drag and polarons are left out, and whether the crystal can be so doped or so heated isn't calculated.", "The remaining notes are on the crystal's structure and ground state.", "The gap in r²SCAN+rVV10 is typically 20 to 30% too narrow, by our tests."], "structure": {"cell": {"a": 4.998, "c": 19.024}, "sites": [["Be", "4a", 0.01, 0.01, 0], ["H", "8b", 0.0075, 0.1623, 0.1851], ["H", "8b", 0.018, 0.4378, 0.3543], ["P", "8b", 0.0036, 0.4411, 0.1752], ["O", "8b", 0.0565, 0.2197, 0.9362], ["O", "8b", 0.0617, 0.7113, 0.9715]], "relaxed_in": "r²SCAN+rVV10", "starting_structure": "a measured one from the Crystallography Open Database"}, "values": {"net_doping_per_cm3": [1e+18, 1e+19, 1e+20, 1e+21], "seebeck_coefficient_microvolt_per_K": {"300 K": [686, 488, 292, 115], "600 K": [757, 559, 361, 166], "900 K": [790, 592, 393, 195]}, "seebeck_coefficient_with_scattering_by_density_of_states_microvolt_per_K": {"300 K": [644, 446, 250, 78], "600 K": [720, 522, 324, 134], "900 K": [762, 563, 365, 171]}, "seebeck_coefficient_by_axis_microvolt_per_K": {"a": {"300 K": [696, 498, 302, 123], "600 K": [763, 565, 366, 169], "900 K": [797, 598, 400, 202]}, "c": {"300 K": [null, null, null, null], "600 K": [null, null, null, null], "900 K": [null, null, null, null]}}, "conductivity_over_relaxation_time_1e18_per_ohm_m_s": {"300 K": [0.0082, 0.082, null, null], "600 K": [null, null, null, null], "900 K": [null, null, null, null]}, "conductivity_over_relaxation_time_by_axis_1e18_per_ohm_m_s": {"a": {"300 K": [0.0032, 0.032, 0.32, 3.2], "600 K": [0.0029, 0.029, 0.28, 2.7], "900 K": [0.0024, 0.024, 0.24, 2.2]}, "c": {"300 K": [null, null, null, null], "600 K": [null, null, null, null], "900 K": [null, null, null, null]}}, "fermi_level_below_the_valence_band_top_eV": {"300 K": [-0.15, -0.09, -0.02, 0.07], "600 K": [-0.35, -0.23, -0.1, 0.03], "900 K": [-0.56, -0.39, -0.21, -0.01]}, "conductivity_mass_in_electron_masses": {"300 K": [3.4, 3.4, null, null], "600 K": [null, null, null, null], "900 K": [null, null, null, null]}, "seebeck_mass_in_electron_masses": {"300 K": [4.5, 4.5, 4.4, 4.3], "600 K": [3.9, 3.9, 3.8, 3.5], "900 K": [3.3, 3.3, 3.3, 3.1]}, "highest_power_factor_over_relaxation_time_1e10_W_per_m_K2_s": {"300 K": null, "600 K": null, "900 K": null}, "doping_at_that_power_factor_per_cm3": {"300 K": null, "600 K": null, "900 K": null}, "seebeck_coefficient_at_that_power_factor_microvolt_per_K": {"300 K": null, "600 K": null, "900 K": null}, "gap_of_these_bands_eV": 7.52}, "ground_state": {"method": "r²SCAN+rVV10", "program": "dft", "energy_above_hull_meV_per_atom": 32, "magnetic_order": "none"}, "notes_on_the_results": {"notes": ["The bands are r²SCAN's, corrected by a fit to HSE06's own levels at 36 k-points. Near the edges the fit misses a point that is left out of it by about 3 meV, on average.", "The bands have a gap of 7.52 eV, against a gap of 6.50 eV in r²SCAN with spin–orbit coupling.", "The sums count the calculated bands' states within 1.2 eV of the band edges, with BoltzTraP2's limit on the Fermi function's argument (fd._FD_XMAX) set to 60. For the second set, our script finds the mean squared velocity at each energy in bins of 0.005 meV, on up to eight randomly shifted k-meshes.", "BoltzTraP2 interpolated the bands from 324 k-points that symmetry leaves distinct, and misses further points near the edges by about 2 meV. The crystal's lattice planes lie up to 19.0 Å apart, so each k-point near a band edge was put on a line of 16 across the zone, at right angles to those planes. As a check, the sums were repeated with lines of half as many, and with a Fourier series that is smoother from one line to the next, each time with other random shifts. That changes the given tables of Seebeck coefficients and conductivities by 5% or less, with a coefficient's size taken as at least 86 μV/K and at most 500. Any that it changes by over 5%, or doesn't give, is null, as is an axis's coefficient wherever its conductivity is. So is any mass or power factor that rests on one, or itself changes by over 10%, or whose best doping isn't settled.", "The remaining notes are on the crystal's structure and ground state.", "Its volume ends 6% smaller than in the measured structure from which it began. The calculation leaves out thermal and zero-point expansion."]}, "run_times": {"this_property": ["r²SCAN single point (44 atoms, 32 k-points): 18 s on 4 vCPUs (AMD EPYC).", "r²SCAN single point (44 atoms, 98 k-points): 16 s on 16 vCPUs (AMD EPYC).", "r²SCAN single point with band energies (44 atoms, 32 k-points, bands at 26 k-points): 21 s on 16 vCPUs (AMD EPYC).", "r²SCAN single point with band energies (44 atoms, 32 k-points, bands at 3 k-points): 21 s on 4 vCPUs (AMD EPYC).", "r²SCAN+SOC single point with band energies, 4 runs (44 atoms, 32 k-points): from 28 s (bands at 6 k-points) to 2.0 min (bands at 70 k-points) on 16 vCPUs (Intel Xeon), summing to 5.0 min.", "Gaussian-process model of a hybrid's correction to the bands, 3 runs: 1 to 2 s each on 4 vCPUs (Intel Xeon), summing to 5 s.", "HSE06+SOC single point with band energies, 4 runs (44 atoms, 16 k-points, light settings): from 3.1 min to 6.1 min (both of those: bands at 6 k-points) on 32 vCPUs (Intel Xeon), summing to 19 min.", "r²SCAN+SOC single point with band energies, 5 runs (44 atoms, 32 k-points): from 2.6 min to 7.5 min (both of those: bands at 70 k-points) on 16 vCPUs (Intel Xeon), summing to 24 min.", "BoltzTraP2, band interpolation and Boltzmann transport, 3 runs (44 atoms, 50 bands): from 36 s (180 irreducible k-points) to 82 s (324 irreducible k-points) on 4 vCPUs (AMD EPYC), summing to 3.1 min.", "Together these used 18 vCPU-hours."]}}